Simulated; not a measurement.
{"material": "amorphous Nb₀.₉Ti₀.₁O₂.₄₅ on GaAs", "family": "amorphous insulators on silicon, germanium and other cubic channels", "design": {"channel": "GaAs", "host": "Nb", "guest": "Ti", "share": 0.1, "nitrogen": 0}, "what": "one periodic stack of amorphous Nb₀.₉Ti₀.₁O₂.₄₅ and GaAs(001), with two interfaces", "formula": "Ga48Nb34Ti4As40O105", "method": "A stack is periodic, with two abrupt interfaces on GaAs(001), and has no native oxide, interlayer, hydrogen or fixed charge. Both of the channel's faces end in Ga. The insulator has just enough extra anions to take the electrons of the faces' cut bonds. The insulator was melted and quenched between the faces by the learned potential PET-MAD, with every mass set to 25 u, under restraints that keep the channel whole, its back bonds free of anions, the anions apart and the film unpolarised. Then r²SCAN relaxed it for up to about eight steps at one k-point, with the channel's inner planes held, and lined up the two sides by the potentials at their atoms. The insulator's edges are medians over 6 cells of the glass alone, which PET-MAD quenched and r²SCAN relaxed. They are from PBE0 with 1/ε∞ of exact exchange, in one snapshot of PET-MAD's zero-point and 300 K vibrations. The channel's edges are HSE06's at r²SCAN's lattice, with the valence edge raised as spin–orbit coupling raises r²SCAN's. The code is our DFT code, but for the channel's lattice and spin–orbit shift and the glass's ε∞, which are VASP's.", "check_against_measurements": {"summary": "This method failed its check, against internal photoemission from one group on 12 channels and photoemission from seven groups on silicon. Between channels, a change in the insulator's conduction edge over the channel's valence edge was 0.68 eV off (root mean square), where 0.5 was allowed and predicting no change gives 0.70. A change of insulator was 0.69 eV off for electrons, against 0.64, and 0.87 for holes, against 0.92. Without silica, both were about twice as far off as predicting no change. Against internal photoemission, the conduction edges of insulators other than silica lay 0.5 eV too low on silicon, on average, and 0.5 eV too high on germanium. Barriers for holes were 0.7 eV too high on average, and Al₂O₃'s and HfO₂'s on silicon 0.9 to 2.3 eV too high. Nine of the alloy channels weren't compared, SiGe among them. The channel's gap, which the barrier for electrons subtracts, is unchecked, as are the density, the permittivity and the bonds.", "properties": {}}, "caveats": ["The potential feels no long-range field, and it sets where the ions near the interface end up, and so the interface's dipole. Melting eight pairs again in r²SCAN moved their mean barriers by up to 0.7 eV, and the standard errors leave that out.", "A stack has a gap if r²SCAN gives it over 0.3 eV at its one k-point. The others are averaged in, and the mean is unsound if they are the majority.", "By our own rule, a cell is partly crystallised if its cations' strongest Bragg peak is over half a perfect crystal's. Glassy ones have 0.15 to 0.4 of it, and some lie between.", "The hybrid's gaps of these glasses can miss those of real films by about 2 eV either way. Silica's is 9.9 eV against a measured 8.9 (Afanas'ev and Stesmans, 2000)."], "this_stack": {"electron_barrier_ev": 0.23, "hole_barrier_ev": 3.939, "r2scan_gap_at_one_k_point_ev": 0.727}, "mean_of_all_stacks": {"electron_barrier_ev": 0.501, "hole_barrier_ev": 3.669, "percent_with_a_gap": 100.0}, "partly_crystallised": false, "strongest_bragg_peak_of_the_cations": 0.232, "mean_atom_of_the_channel_faces": {"bonds_to_insulator_anions": 2.188, "bonds_to_insulator_cations": 0.0, "bonds_along_the_face": 0.0, "share_with_under_four_bonds": 0.0}, "largest_force_left_ev_angstrom": 0.296, "quench_ps": 14.4, "structure_from_learned_potential": {"lattice_angstrom": [[11.336, 0.0, 0.0], [0.0, 11.336, 0.0], [0.0, 0.0, 35.36]], "sites_fractional": [["Ga", 0.0148, 0.0391, 0.4059], ["Ga", 0.2252, 0.2341, 0.4014], ["Ga", 0.9878, 0.4787, 0.3991], ["Ga", 0.2497, 0.7874, 0.4059], ["Ga", 0.4651, 0.9813, 0.4052], ["Ga", 0.7713, 0.2987, 0.4032], ["Ga", 0.5215, 0.5375, 0.3971], ["Ga", 0.7417, 0.747, 0.3917], ["As", 0.1233, 0.3718, 0.3593], ["As", 0.3734, 0.1275, 0.3629], ["As", 0.1164, 0.8894, 0.3633], ["As", 0.3648, 0.6389, 0.3638], ["As", 0.6236, 0.3838, 0.3604], ["As", 0.8732, 0.1409, 0.364], ["As", 0.6157, 0.8856, 0.3613], ["As", 0.8892, 0.6311, 0.3588], ["Ga", 0.9986, 0.2481, 0.3199], ["Ga", 0.2503, 0.0027, 0.322], ["Ga", 0.0081, 0.7586, 0.3202], ["Ga", 0.2527, 0.5034, 0.3219], ["Ga", 0.5003, 0.2495, 0.3219], ["Ga", 0.7519, 0.0068, 0.3226], ["Ga", 0.4976, 0.7521, 0.3211], ["Ga", 0.7544, 0.5041, 0.3205], ["As", 0.125, 0.125, 0.2805], ["As", 0.375, 0.375, 0.2805], ["As", 0.125, 0.625, 0.2805], ["As", 0.375, 0.875, 0.2805], ["As", 0.625, 0.125, 0.2805], ["As", 0.875, 0.375, 0.2805], ["As", 0.625, 0.625, 0.2805], ["As", 0.875, 0.875, 0.2805], ["Ga", 0.0, 0.0, 0.2405], ["Ga", 0.25, 0.25, 0.2405], ["Ga", 0.0, 0.5, 0.2405], ["Ga", 0.25, 0.75, 0.2405], ["Ga", 0.5, 0.0, 0.2405], ["Ga", 0.75, 0.25, 0.2405], ["Ga", 0.5, 0.5, 0.2405], ["Ga", 0.75, 0.75, 0.2405], ["As", 0.125, 0.375, 0.2004], ["As", 0.375, 0.125, 0.2004], ["As", 0.125, 0.875, 0.2004], ["As", 0.375, 0.625, 0.2004], ["As", 0.625, 0.375, 0.2004], ["As", 0.875, 0.125, 0.2004], ["As", 0.625, 0.875, 0.2004], ["As", 0.875, 0.625, 0.2004], ["Ga", 0.0, 0.25, 0.1603], ["Ga", 0.25, 0.0, 0.1603], ["Ga", 0.0, 0.75, 0.1603], ["Ga", 0.25, 0.5, 0.1603], ["Ga", 0.5, 0.25, 0.1603], ["Ga", 0.75, 0.0, 0.1603], ["Ga", 0.5, 0.75, 0.1603], ["Ga", 0.75, 0.5, 0.1603], ["As", 0.125, 0.125, 0.1202], ["As", 0.375, 0.375, 0.1202], ["As", 0.125, 0.625, 0.1202], ["As", 0.375, 0.875, 0.1202], ["As", 0.625, 0.125, 0.1202], ["As", 0.875, 0.375, 0.1202], ["As", 0.625, 0.625, 0.1202], ["As", 0.875, 0.875, 0.1202], ["Ga", 0.9946, 0.0013, 0.0781], ["Ga", 0.2495, 0.2493, 0.083], ["Ga", 0.9888, 0.5105, 0.0802], ["Ga", 0.2494, 0.7551, 0.0785], ["Ga", 0.4998, 0.999, 0.0798], ["Ga", 0.7494, 0.2535, 0.0772], ["Ga", 0.4978, 0.5071, 0.0796], ["Ga", 0.7582, 0.7422, 0.0768], ["As", 0.1196, 0.3717, 0.047], ["As", 0.3662, 0.1251, 0.0419], ["As", 0.1276, 0.8808, 0.0363], ["As", 0.3793, 0.633, 0.0369], ["As", 0.6231, 0.3929, 0.0365], ["As", 0.8778, 0.1323, 0.0356], ["As", 0.6191, 0.8743, 0.0385], ["As", 0.8819, 0.6242, 0.0362], ["Ga", 0.0311, 0.2471, 0.9983], ["Ga", 0.2261, 0.0358, 0.9972], ["Ga", 0.0769, 0.734, 0.9879], ["Ga", 0.2427, 0.4926, 0.009], ["Ga", 0.4591, 0.2817, 0.0085], ["Ga", 0.7573, 0.9893, 0.0007], ["Ga", 0.5222, 0.7378, 0.9924], ["Ga", 0.6941, 0.4845, 0.9745], ["Nb", 0.4196, 0.4062, 0.9312], ["O", 0.7852, 0.6823, 0.5832], ["O", 0.6427, 0.6821, 0.483], ["O", 0.9486, 0.9804, 0.4511], ["O", 0.8831, 0.8375, 0.5242], ["O", 0.2361, 0.5073, 0.8283], ["O", 0.3072, 0.9568, 0.8818], ["O", 0.6055, 0.0829, 0.6022], ["Nb", 0.613, 0.1334, 0.7803], ["O", 0.5229, 0.0399, 0.748], ["O", 0.5925, 0.2668, 0.7442], ["O", 0.3951, 0.1803, 0.7076], ["O", 0.6944, 0.4554, 0.486], ["Nb", 0.7418, 0.8485, 0.7948], ["O", 0.1243, 0.567, 0.9798], ["O", 0.1286, 0.1429, 0.977], ["O", 0.9771, 0.2527, 0.7662], ["Nb", 0.7992, 0.7263, 0.9489], ["Nb", 0.4249, 0.9922, 0.7042], ["Nb", 0.0796, 0.6203, 0.4743], ["O", 0.3709, 0.7002, 0.4939], ["O", 0.3446, 0.3865, 0.9814], ["O", 0.3722, 0.868, 0.4236], ["O", 0.6642, 0.7214, 0.8223], ["Nb", 0.4151, 0.739, 0.6327], ["Nb", 0.9628, 0.046, 0.6492], ["O", 0.049, 0.6337, 0.8152], ["O", 0.4877, 0.2724, 0.5841], ["O", 0.7504, 0.2057, 0.4453], ["O", 0.7767, 0.9018, 0.5904], ["O", 0.1558, 0.2426, 0.7212], ["Nb", 0.3578, 0.4726, 0.7752], ["Nb", 0.6694, 0.9497, 0.6271], ["Nb", 0.9163, 0.8087, 0.5779], ["O", 0.5336, 0.0323, 0.667], ["O", 0.9538, 0.9676, 0.6966], ["O", 0.658, 0.6557, 0.9765], ["O", 0.7113, 0.4958, 0.7809], ["O", 0.317, 0.9797, 0.9579], ["O", 0.7283, 0.7648, 0.7484], ["O", 0.0873, 0.4473, 0.7578], ["O", 0.8842, 0.6976, 0.682], ["O", 0.5535, 0.8313, 0.6144], ["Nb", 0.7538, 0.5726, 0.4605], ["Ti", 0.2172, 0.582, 0.8753], ["O", 0.5561, 0.2899, 0.661], ["Nb", 0.6521, 0.2092, 0.9397], ["Ti", 0.0765, 0.4662, 0.8069], ["Nb", 0.5681, 0.3288, 0.5443], ["O", 0.0714, 0.5274, 0.8967], ["O", 0.5427, 0.6131, 0.6313], ["O", 0.7183, 0.0095, 0.4888], ["O", 0.6924, 0.0659, 0.9587], ["Nb", 0.6267, 0.1542, 0.474], ["O", 0.4587, 0.4475, 0.5164], ["Nb", 0.6394, 0.61, 0.5882], ["Nb", 0.1506, 0.678, 0.5715], ["O", 0.6662, 0.6089, 0.4125], ["Nb", 0.0386, 0.7856, 0.7973], ["O", 0.4687, 0.5183, 0.4481], ["O", 0.6545, 0.4541, 0.571], ["O", 0.7416, 0.3204, 0.9618], ["O", 0.9811, 0.7815, 0.7493], ["O", 0.9867, 0.9207, 0.6144], ["O", 0.1001, 0.1499, 0.6448], ["O", 0.5458, 0.2882, 0.4366], ["Nb", 0.9241, 0.0889, 0.7423], ["O", 0.5592, 0.4734, 0.941], ["O", 0.7942, 0.7935, 0.4396], ["O", 0.2935, 0.319, 0.7756], ["O", 0.3455, 0.1407, 0.6331], ["O", 0.1863, 0.5192, 0.603], ["O", 0.1251, 0.1358, 0.4237], ["Nb", 0.8161, 0.349, 0.7806], ["O", 0.4215, 0.8404, 0.7339], ["Nb", 0.1604, 0.21, 0.7817], ["O", 0.9384, 0.1985, 0.697], ["O", 0.114, 0.3013, 0.8212], ["O", 0.8293, 0.9594, 0.7555], ["Ti", 0.4928, 0.3081, 0.7082], ["O", 0.5038, 0.1832, 0.8183], ["Nb", 0.8434, 0.8149, 0.7097], ["O", 0.9161, 0.4229, 0.8138], ["O", 0.0629, 0.0572, 0.7671], ["O", 0.3961, 0.8542, 0.8151], ["Ti", 0.5038, 0.1755, 0.6288], ["Nb", 0.0073, 0.3484, 0.7157], ["Nb", 0.4319, 0.3544, 0.4647], ["O", 0.4966, 0.2434, 0.9566], ["O", 0.3188, 0.6168, 0.6623], ["O", 0.4683, 0.6299, 0.7899], ["O", 0.8267, 0.5349, 0.9449], ["O", 0.4839, 0.4252, 0.8104], ["O", 0.4763, 0.2333, 0.5017], ["Nb", 0.9983, 0.5155, 0.9438], ["Nb", 0.4943, 0.6154, 0.4995], ["O", 0.0056, 0.6705, 0.5972], ["O", 0.7832, 0.1733, 0.7637], ["O", 0.3173, 0.5176, 0.9116], ["O", 0.9126, 0.621, 0.4776], ["O", 0.086, 0.8159, 0.554], ["O", 0.9728, 0.6966, 0.9488], ["Nb", 0.2405, 0.1745, 0.6732], ["O", 0.0018, 0.3626, 0.9609], ["O", 0.2053, 0.8266, 0.7817], ["O", 0.3849, 0.8553, 0.6653], ["O", 0.4495, 0.7754, 0.9469], ["O", 0.1922, 0.78, 0.9522], ["O", 0.6522, 0.2245, 0.887], ["O", 0.0708, 0.453, 0.6781], ["O", 0.8852, 0.8336, 0.8183], ["O", 0.6666, 0.9923, 0.8072], ["O", 0.5342, 0.0536, 0.446], ["O", 0.5347, 0.6595, 0.5519], ["Nb", 0.5602, 0.3116, 0.8488], ["O", 0.818, 0.0857, 0.6363], ["O", 0.4313, 0.4485, 0.7288], ["O", 0.1465, 0.7372, 0.4459], ["O", 0.632, 0.474, 0.8583], ["O", 0.2762, 0.6112, 0.7581], ["O", 0.6978, 0.2849, 0.8145], ["O", 0.259, 0.022, 0.6964], ["O", 0.8232, 0.8657, 0.9758], ["Nb", 0.2562, 0.9394, 0.8326], ["O", 0.2505, 0.0894, 0.8079], ["Nb", 0.3585, 0.7564, 0.7729], ["O", 0.8572, 0.4054, 0.7298], ["O", 0.2975, 0.7362, 0.5941], ["Nb", 0.314, 0.8476, 0.9276], ["Nb", 0.6121, 0.5644, 0.8147], ["O", 0.8476, 0.435, 0.4232], ["O", 0.099, 0.8985, 0.8379], ["O", 0.4333, 0.3204, 0.8854], ["O", 0.6778, 0.2244, 0.526], ["O", 0.7567, 0.7628, 0.9039], ["O", 0.2933, 0.3189, 0.4415], ["O", 0.0905, 0.4974, 0.442], ["Nb", 0.8345, 0.9026, 0.4772], ["O", 0.2602, 0.7286, 0.8781], ["Nb", 0.217, 0.4913, 0.6526], ["O", 0.7335, 0.8898, 0.6737], ["O", 0.2892, 0.3484, 0.6617], ["O", 0.1454, 0.5957, 0.5235]]}, "structure_after_r2scan": {"lattice_angstrom": [[11.336, 0.0, 0.0], [0.0, 11.336, 0.0], [0.0, 0.0, 35.36]], "sites_fractional": [["Ga", 0.0171, 0.0278, 0.4052], ["Ga", 0.2243, 0.2238, 0.4011], ["Ga", 0.9838, 0.4689, 0.3966], ["Ga", 0.2502, 0.7763, 0.406], ["Ga", 0.467, 0.9665, 0.4034], ["Ga", 0.7697, 0.2825, 0.4008], ["Ga", 0.5226, 0.5263, 0.3956], ["Ga", 0.7398, 0.7356, 0.3928], ["As", 0.1249, 0.3643, 0.3588], ["As", 0.3749, 0.1206, 0.3635], ["As", 0.1185, 0.8821, 0.3633], ["As", 0.3654, 0.6322, 0.364], ["As", 0.6241, 0.3753, 0.3592], ["As", 0.8747, 0.1304, 0.3631], ["As", 0.617, 0.8751, 0.3609], ["As", 0.8885, 0.6263, 0.3589], ["Ga", 0.9969, 0.2447, 0.3194], ["Ga", 0.2496, 0.0005, 0.3219], ["Ga", 0.0067, 0.7563, 0.3201], ["Ga", 0.2504, 0.5002, 0.3215], ["Ga", 0.4967, 0.245, 0.3214], ["Ga", 0.7497, 0.0021, 0.322], ["Ga", 0.4953, 0.7479, 0.3206], ["Ga", 0.7523, 0.5013, 0.3201], ["As", 0.125, 0.125, 0.2805], ["As", 0.375, 0.375, 0.2805], ["As", 0.125, 0.625, 0.2805], ["As", 0.375, 0.875, 0.2805], ["As", 0.625, 0.125, 0.2805], ["As", 0.875, 0.375, 0.2805], ["As", 0.625, 0.625, 0.2805], ["As", 0.875, 0.875, 0.2805], ["Ga", 0.0, 0.0, 0.2405], ["Ga", 0.25, 0.25, 0.2405], ["Ga", 0.0, 0.5, 0.2405], ["Ga", 0.25, 0.75, 0.2405], ["Ga", 0.5, 0.0, 0.2405], ["Ga", 0.75, 0.25, 0.2405], ["Ga", 0.5, 0.5, 0.2405], ["Ga", 0.75, 0.75, 0.2405], ["As", 0.125, 0.375, 0.2004], ["As", 0.375, 0.125, 0.2004], ["As", 0.125, 0.875, 0.2004], ["As", 0.375, 0.625, 0.2004], ["As", 0.625, 0.375, 0.2004], ["As", 0.875, 0.125, 0.2004], ["As", 0.625, 0.875, 0.2004], ["As", 0.875, 0.625, 0.2004], ["Ga", 0.0, 0.25, 0.1603], ["Ga", 0.25, 0.0, 0.1603], ["Ga", 0.0, 0.75, 0.1603], ["Ga", 0.25, 0.5, 0.1603], ["Ga", 0.5, 0.25, 0.1603], ["Ga", 0.75, 0.0, 0.1603], ["Ga", 0.5, 0.75, 0.1603], ["Ga", 0.75, 0.5, 0.1603], ["As", 0.125, 0.125, 0.1202], ["As", 0.375, 0.375, 0.1202], ["As", 0.125, 0.625, 0.1202], ["As", 0.375, 0.875, 0.1202], ["As", 0.625, 0.125, 0.1202], ["As", 0.875, 0.375, 0.1202], ["As", 0.625, 0.625, 0.1202], ["As", 0.875, 0.875, 0.1202], ["Ga", 0.9969, 1.0, 0.0792], ["Ga", 0.2508, 0.2487, 0.0837], ["Ga", 0.9921, 0.5082, 0.0801], ["Ga", 0.2485, 0.7554, 0.079], ["Ga", 0.5008, 0.9981, 0.0808], ["Ga", 0.7482, 0.2528, 0.0776], ["Ga", 0.4985, 0.5046, 0.0797], ["Ga", 0.7619, 0.7399, 0.0773], ["As", 0.12, 0.3681, 0.0472], ["As", 0.3684, 0.1254, 0.0431], ["As", 0.1247, 0.8793, 0.0375], ["As", 0.3762, 0.629, 0.0379], ["As", 0.6236, 0.3905, 0.0358], ["As", 0.8767, 0.1289, 0.0374], ["As", 0.6196, 0.8677, 0.0414], ["As", 0.8857, 0.6209, 0.0346], ["Ga", 0.025, 0.2438, 0.0002], ["Ga", 0.2198, 0.0396, 0.0024], ["Ga", 0.0594, 0.7234, 0.9922], ["Ga", 0.2403, 0.4897, 0.0086], ["Ga", 0.4579, 0.2815, 0.0089], ["Ga", 0.7601, 0.979, 0.0049], ["Ga", 0.5253, 0.729, 0.9967], ["Ga", 0.6902, 0.4777, 0.9729], ["Nb", 0.4152, 0.3951, 0.93], ["O", 0.7847, 0.6525, 0.584], ["O", 0.6475, 0.653, 0.4832], ["O", 0.9571, 0.9626, 0.4511], ["O", 0.893, 0.8092, 0.5244], ["O", 0.2324, 0.4372, 0.8264], ["O", 0.293, 0.9016, 0.8842], ["O", 0.5934, 0.03, 0.6066], ["Nb", 0.6088, 0.0734, 0.7838], ["O", 0.5126, 0.9827, 0.7521], ["O", 0.5948, 0.2012, 0.7445], ["O", 0.3957, 0.1207, 0.7077], ["O", 0.693, 0.4242, 0.485], ["Nb", 0.739, 0.7853, 0.7947], ["O", 0.121, 0.5603, 0.9791], ["O", 0.1226, 0.1397, 0.979], ["O", 0.9777, 0.1871, 0.7665], ["Nb", 0.797, 0.7211, 0.9497], ["Nb", 0.4278, 0.9327, 0.706], ["Nb", 0.0776, 0.599, 0.4725], ["O", 0.375, 0.6766, 0.4918], ["O", 0.3443, 0.3859, 0.9805], ["O", 0.3658, 0.8652, 0.4245], ["O", 0.6555, 0.66, 0.8203], ["Nb", 0.4093, 0.6766, 0.6341], ["Nb", 0.9591, 0.9942, 0.6521], ["O", 0.0485, 0.5632, 0.819], ["O", 0.5006, 0.2463, 0.5799], ["O", 0.7577, 0.1903, 0.4437], ["O", 0.7757, 0.867, 0.5895], ["O", 0.1557, 0.1817, 0.7199], ["Nb", 0.3518, 0.4106, 0.7752], ["Nb", 0.6689, 0.8948, 0.6284], ["Nb", 0.9151, 0.7714, 0.5769], ["O", 0.5477, 0.9549, 0.6742], ["O", 0.9541, 0.9041, 0.6978], ["O", 0.6557, 0.647, 0.9772], ["O", 0.7099, 0.4307, 0.7791], ["O", 0.3183, 0.9898, 0.9629], ["O", 0.7254, 0.7034, 0.7475], ["O", 0.0841, 0.3833, 0.7583], ["O", 0.8925, 0.631, 0.6852], ["O", 0.566, 0.7667, 0.6153], ["Nb", 0.7551, 0.5418, 0.459], ["Ti", 0.2023, 0.5396, 0.8678], ["O", 0.5545, 0.2356, 0.6607], ["Nb", 0.6472, 0.193, 0.9416], ["Ti", 0.0716, 0.3957, 0.8077], ["Nb", 0.5857, 0.3099, 0.5402], ["O", 0.0659, 0.5002, 0.8962], ["O", 0.5346, 0.5547, 0.6305], ["O", 0.7317, 0.9933, 0.4905], ["O", 0.6848, 0.0574, 0.9651], ["Nb", 0.6377, 0.1299, 0.4718], ["O", 0.4653, 0.4213, 0.5143], ["Nb", 0.6351, 0.5866, 0.5887], ["Nb", 0.1485, 0.6351, 0.5704], ["O", 0.6671, 0.595, 0.4125], ["Nb", 0.0345, 0.7169, 0.7999], ["O", 0.474, 0.4957, 0.4463], ["O", 0.6618, 0.4341, 0.5689], ["O", 0.7347, 0.3126, 0.9594], ["O", 0.9801, 0.7132, 0.7521], ["O", 0.9836, 0.8724, 0.6163], ["O", 0.0992, 0.0946, 0.6453], ["O", 0.5453, 0.2608, 0.4316], ["Nb", 0.9246, 0.0244, 0.7434], ["O", 0.5528, 0.4666, 0.9385], ["O", 0.7902, 0.7863, 0.4403], ["O", 0.2909, 0.2531, 0.7758], ["O", 0.3515, 0.092, 0.6311], ["O", 0.1785, 0.4711, 0.6037], ["O", 0.1205, 0.1302, 0.4237], ["Nb", 0.8122, 0.281, 0.7803], ["O", 0.4173, 0.7795, 0.7347], ["Nb", 0.1634, 0.142, 0.7831], ["O", 0.9376, 0.1307, 0.698], ["O", 0.1122, 0.2323, 0.8221], ["O", 0.8321, 0.8922, 0.7571], ["Ti", 0.4955, 0.2462, 0.7088], ["O", 0.4995, 0.1205, 0.822], ["Nb", 0.8454, 0.7511, 0.7102], ["O", 0.9108, 0.3532, 0.8144], ["O", 0.066, 0.9928, 0.7657], ["O", 0.3936, 0.7983, 0.8144], ["Ti", 0.5001, 0.1486, 0.6214], ["Nb", 0.0094, 0.2847, 0.7162], ["Nb", 0.4404, 0.3312, 0.4617], ["O", 0.4929, 0.2358, 0.9574], ["O", 0.3123, 0.5615, 0.6634], ["O", 0.4603, 0.5669, 0.7903], ["O", 0.8222, 0.5298, 0.9437], ["O", 0.4827, 0.3634, 0.8089], ["O", 0.4968, 0.2103, 0.4987], ["Nb", 0.9941, 0.5079, 0.944], ["Nb", 0.4972, 0.5902, 0.498], ["O", 0.0003, 0.6251, 0.5934], ["O", 0.7835, 0.1059, 0.7662], ["O", 0.3144, 0.4981, 0.9052], ["O", 0.9091, 0.5996, 0.4761], ["O", 0.0945, 0.779, 0.5564], ["O", 0.9709, 0.6895, 0.9476], ["Nb", 0.2432, 0.1163, 0.6715], ["O", 0.9917, 0.3584, 0.963], ["O", 0.1998, 0.7582, 0.7833], ["O", 0.3884, 0.7977, 0.6652], ["O", 0.4488, 0.7749, 0.9528], ["O", 0.1891, 0.7788, 0.9579], ["O", 0.6472, 0.1815, 0.8882], ["O", 0.0672, 0.3912, 0.679], ["O", 0.877, 0.7581, 0.8199], ["O", 0.6673, 0.9313, 0.8078], ["O", 0.5514, 0.0272, 0.4438], ["O", 0.5322, 0.6302, 0.5515], ["Nb", 0.5517, 0.2561, 0.8504], ["O", 0.8134, 0.0322, 0.6393], ["O", 0.4274, 0.3832, 0.7289], ["O", 0.1459, 0.717, 0.4452], ["O", 0.6337, 0.4165, 0.8564], ["O", 0.2725, 0.5479, 0.7577], ["O", 0.6903, 0.2229, 0.814], ["O", 0.2608, 0.9644, 0.6924], ["O", 0.8244, 0.8558, 0.979], ["Nb", 0.2469, 0.8655, 0.8351], ["O", 0.2455, 0.0198, 0.8091], ["Nb", 0.355, 0.6954, 0.7738], ["O", 0.8551, 0.3334, 0.7294], ["O", 0.2977, 0.6828, 0.5947], ["Nb", 0.3133, 0.8524, 0.9373], ["Nb", 0.6101, 0.5009, 0.8125], ["O", 0.8447, 0.4208, 0.4217], ["O", 0.0829, 0.8475, 0.8348], ["O", 0.4332, 0.2918, 0.8864], ["O", 0.6959, 0.2055, 0.5252], ["O", 0.7501, 0.7665, 0.9061], ["O", 0.296, 0.301, 0.4422], ["O", 0.0857, 0.4781, 0.4401], ["Nb", 0.8449, 0.8849, 0.4775], ["O", 0.2351, 0.6852, 0.8586], ["Nb", 0.2104, 0.436, 0.6523], ["O", 0.7456, 0.8229, 0.6713], ["O", 0.2847, 0.2938, 0.6596], ["O", 0.144, 0.5629, 0.5213]]}, "definitions": "The barrier for holes is the channel's valence edge less the insulator's, and that for electrons is the insulator's conduction edge less the channel's. By our own rule, the glass's valence edge passes over one filled level for every 20 anions, which in oxides usually puts it 0.2 to 0.7 eV under the highest, and with nitrogen can put it further. Its conduction edge passes over up to as many empty levels that are spread over fewer than ten atoms.", "run_times": ["r²SCAN and HSE06 on the channel's crystal in our DFT code (8 atoms): 46 s on 16 vCPUs (Intel Xeon).", "melt, quench and vibrations of the glass with PET-MAD, 6 runs (100 atoms): 1,045 to 1,788 s each on 4 vCPUs (Intel Xeon).", "r²SCAN relaxation of the glass in our DFT code, 6 runs (100 atoms): 202 to 709 s each on 16 vCPUs (AMD EPYC, Intel Xeon).", "levels of the glass in our DFT code, once with HSE06 and twice with dielectric-dependent PBE0, 6 runs (100 atoms): 362 to 829 s each on 16 vCPUs (AMD EPYC, Intel Xeon).", "melt and quench of the insulator on the channel with PET-MAD, 10 runs (231 atoms): 1,111 to 4,476 s each on 16 vCPUs (AMD EPYC).", "r²SCAN relaxation of the stack in our DFT code, 10 runs (231 atoms): 419 to 980 s each on 16 vCPUs (AMD EPYC, Intel Xeon)."]}